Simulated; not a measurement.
{"formula": "Ba2Zr6O13", "space_group": "C2/m", "property": "electric field gradients and quadrupole couplings", "method": {"name": "r²SCAN", "program": "dft", "known_error": "In our tests on 74 crystals, 83 quadrupole couplings of various elements lay typically 10% from the measured ones, and within 25% four times in five, though small ones can be far off."}, "notes": ["The gradients are for atoms at rest. Vzz is the tensor's principal value of largest size. A coupling is the size of eQVzz/h, for the isotope's tabulated quadrupole moment Q (Stone, IAEA, INDC(NDS)-0833, 2021). A site's number counts its element's sites in the structure's order."], "caution": "Some of these results are doubtful; see the notes after them.", "values": {"sites": {"Ba": {"Vzz_1e21_V_per_m2": 9.53, "asymmetry": 0.6, "isotope": "137Ba", "quadrupole_coupling_size_MHz": 54.4, "highest_NQR_line_MHz": 28.7}, "Zr1": {"Vzz_1e21_V_per_m2": -5.77, "asymmetry": 0.74, "isotope": "91Zr", "quadrupole_coupling_size_MHz": 24.6, "highest_NQR_line_MHz": 6.78}, "Zr2": {"Vzz_1e21_V_per_m2": -12.3, "asymmetry": 0.06, "isotope": "91Zr", "quadrupole_coupling_size_MHz": 52.5, "highest_NQR_line_MHz": 15.7}, "Zr3": {"Vzz_1e21_V_per_m2": 5.57, "asymmetry": 0.2, "isotope": "91Zr", "quadrupole_coupling_size_MHz": 23.7, "highest_NQR_line_MHz": 7.05}, "O1": {"Vzz_1e21_V_per_m2": 1.71, "asymmetry": 0.15, "Vzz_axis": "along c", "isotope": "17O", "quadrupole_coupling_size_MHz": 1.06, "highest_NQR_line_MHz": 0.315}, "O2": {"Vzz_1e21_V_per_m2": -1.07, "asymmetry": 0.84, "Vzz_axis": "towards a neighbouring Zr", "isotope": "17O", "quadrupole_coupling_size_MHz": 0.665, "highest_NQR_line_MHz": 0.18}, "O3": {"Vzz_1e21_V_per_m2": -2.25, "asymmetry": 0.04, "Vzz_axis": "towards a neighbouring Zr", "isotope": "17O", "quadrupole_coupling_size_MHz": 1.39, "highest_NQR_line_MHz": 0.418}, "O4": {"Vzz_1e21_V_per_m2": -1.84, "asymmetry": 0.38, "Vzz_axis": "towards a neighbouring Zr", "isotope": "17O", "quadrupole_coupling_size_MHz": 1.14, "highest_NQR_line_MHz": 0.333}, "O5": {"Vzz_1e21_V_per_m2": 0.43, "asymmetry": 0.62, "Vzz_axis": "towards a neighbouring Zr", "isotope": "17O", "quadrupole_coupling_size_MHz": 0.266, "highest_NQR_line_MHz": 0.075}, "O6": {"Vzz_1e21_V_per_m2": 1.43, "asymmetry": 0.56, "Vzz_axis": "along b", "isotope": "17O", "quadrupole_coupling_size_MHz": 0.886, "highest_NQR_line_MHz": 0.252}, "O7": {"Vzz_1e21_V_per_m2": -1.88, "asymmetry": 0.86, "Vzz_axis": "along b (towards a neighbouring Zr)", "isotope": "17O", "quadrupole_coupling_size_MHz": 1.16, "highest_NQR_line_MHz": 0.314}}}, "structure": {"cell": {"a": 15.764, "b": 4.173, "c": 9.804, "beta": 96.97}, "sites": [["Ba", "4i", 0.4516, 0, 0.2163], ["Zr", "4i", 0.1207, 0, 0.1038], ["Zr", "4i", 0.1647, 0, 0.447], ["Zr", "4i", 0.2468, 0, 0.777], ["O", "2a", 0, 0, 0], ["O", "4i", 0.066, 0, 0.3022], ["O", "4i", 0.1286, 0, 0.6307], ["O", "4i", 0.169, 0, 0.9194], ["O", "4i", 0.2394, 0, 0.2571], ["O", "4i", 0.2999, 0, 0.5672], ["O", "4i", 0.3804, 0, 0.8783]], "relaxed_in": "r²SCAN", "starting_structure": "a guess, made by putting other elements into another crystal's structure, and relaxing or resizing it with learned potentials"}, "ground_state": {"method": "r²SCAN", "program": "dft", "energy_above_hull_meV_per_atom": 128, "magnetic_order": "none"}, "notes_on_the_results": {"notes": ["By Löwdin's projections, O3's p orbital along the axis of Vzz holds 1.65 electrons, and the two across it 1.65 each on average; O4's p orbital along the axis of Vzz holds 1.64 electrons, and the two across it 1.67 each on average; O7's p orbital along the axis of Vzz holds 1.66 electrons, and the two across it 1.66 each on average. These counts move charge from anions to cations, so they compare only between sites with like neighbours, and to about 0.03 electron. In our tests an imbalance of under 0.2 electron followed the gradient poorly.", "At Ba, Zr1, Zr2 and Zr3, a coarser mesh of k-points may change the gradient by up to a quarter, or by 0.04 × 10²¹ V/m² where it is small.", "Where the asymmetry is near 1, Vzz's sign and axis say little.", "The remaining notes are on the crystal's structure and ground state.", "The ground state's Fermi level lies about 1.2 eV above a gap of about 3.5 eV, with 2 electrons between them for every 21 atoms."]}, "run_times": {"this_property": ["r²SCAN single point with electric field gradients, 2 runs (21 atoms): 17 s (375 k-points) and 31 s (640 k-points) on 16 vCPUs (AMD EPYC).", "r²SCAN single point (21 atoms, 375 k-points): 24 s on 16 vCPUs (AMD EPYC).", "Together these used 19 vCPU-minutes."]}}